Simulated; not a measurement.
{"material": "amorphous SiO₂/largely crystalline HfO₂ with an oxide layer of 75% Ga and 25% Sn", "family": "dipole layers between amorphous silica and largely crystalline hafnia", "design": {"dopant": "Ga", "codopant": "Sn", "share": 25}, "added_cations_1e14_per_cm2": {"Ga": 5.44, "Sn": 1.81}, "method": "Learned potentials made this structure. NEP89 quenched the two films, and PET-MAD relaxed them, and then, with every mass set to 25 u, melted the middle of the stack at 5000 K, held it at 3200 K for 4.5 ps, cooled it to 1400 K in 9 ps and then to 100 K, and relaxed it. r²SCAN at 500 eV (PAW, Γ point, dipole correction) then relaxed it for up to 12 steps, towards 0.12 eV/Å. Atoms tagged 0 stayed where the potentials put them, and those tagged 2 moved as one body. The undoped stacks' and crystalline oxides' values were calculated beforehand in the DFT code, with the same PAW files. A threshold shift is the vacuum step of a blank, which is the same stack with a layer of HfO₂, less this stack's.", "check_against_measurements": "This method missed its check: for six elements, differences between mean shifts were 0.32 V off, where 0.25 was allowed and predicting no change gives 0.44. That supports a large change's direction, and not its size. The other quantities are unchecked. No measured shift was compared for Ga. No measured shift was compared for Sn.", "limits": "There is no silicon channel, gate metal or fixed charge, and the layer was put at the interface by hand. The potentials have no explicit long-range electrostatics. PET-MAD's energies favour large dipoles more than r²SCAN's do, so it probably exaggerates differences between layers. The slab's free faces can set its gap. The melt's height is fixed by an assumed volume for each oxide, which the added thickness mostly repeats.", "note": "This is one small glass. Its step scatters from glass to glass by 0.6 to 1.2 V, depending on the layer, so only the mean of many is a prediction. A state's shares are as the DFT code divides it among the atoms, and another division would give other shares.", "zero_of_the_shifts": "The blank only adds HfO₂ to HfO₂, which should shift nothing, yet its vacuum step lies 0.26 ± 0.05 V from that of the stack with no layer, for an unknown cause. So the zero of these shifts is unsure by about that much, and those from the blank were mostly more negative than the measured ones.", "threshold_shift_of_all_cells_V": {"mean": 0.078, "standard_error": 0.067, "cells": 119, "mean_from_the_stack_with_no_layer": 0.344}, "r2SCAN": {"vacuum_step_hafnia_less_silica_eV": -2.717, "slab_gap_eV": 3.377, "highest_filled_state_shares": {"O": 0.55, "Si": 0.02, "Hf": 0.0, "Ga": 0.01, "Sn": 0.42}, "lowest_empty_state_shares": {"O": 0.82, "Si": 0.0, "Hf": 0.1, "Ga": 0.08, "Sn": 0.0}, "threshold_shift_V": 0.718, "largest_force_left_eV_per_angstrom": 0.244, "dopants": {"Ga": {"effective_coordination_number": 4.42, "oxygen_bond_angstrom": 1.889, "share_of_its_oxygens_on_Si": 0.19, "share_of_its_oxygens_on_Hf": 0.81}, "Sn": {"effective_coordination_number": 3.88, "oxygen_bond_angstrom": 2.058, "share_of_its_oxygens_on_Si": 0.57, "share_of_its_oxygens_on_Hf": 0.29}}, "Si_O_Si_bridges": 42, "oxygens_on_one_Si": 12, "O_O_bonds": 1}, "HSE06_on_that_structure": {"vacuum_step_hafnia_less_silica_eV": -2.87, "slab_gap_eV": 4.338}, "structure_from_the_learned_potentials": {"cell_angstrom": [10.5, 10.5, 29.0], "elements": "O O O O Si O O Si O O O Si O O Si O O Si O O O O O O O O O O Si O Si O Si O O Si O Si O O O O Si O Si O O Si O O Si Si Si O O Si O O O O O Si Si O Si Si O Si Si Si O O O O O O O O O O O Hf Hf O Hf Hf O O O O O O O O O O O O O Hf O Hf O Hf O O O Hf O O O O Hf O O O O O Hf O Hf O Hf Hf Hf Hf Hf Hf Hf Hf O O O Hf Hf O O Hf O O O Hf O Hf O O O O O Ga Ga O O Ga Ga Ga Sn Sn Ga O O O O O O", "tags": "101111010100111100110011010010011000100010010101010101110000000101001001112111112221212111222121222222121211122211112212112111112122122222221112111111111111111111111", "positions_angstrom": [[1.014, 1.973, 10.023], [8.316, 8.392, 5.619], [1.19, 4.156, 11.502], [1.088, 0.03, 12.394], [10.22, 1.479, 15.945], [4.528, 7.328, 15.016], [6.318, 6.711, 5.44], [0.192, 3.036, 10.948], [1.421, 1.264, 5.694], [6.498, 0.342, 10.61], [6.534, 1.057, 6.119], [5.37, 5.598, 6.132], [4.628, 9.165, 10.358], [6.31, 5.033, 11.934], [9.026, 7.6, 11.043], [9.288, 2.13, 14.775], [9.181, 1.003, 5.76], [1.27, 0.757, 8.991], [1.296, 9.886, 9.824], [8.111, 0.652, 12.779], [0.269, 9.429, 5.895], [5.67, 9.144, 5.927], [8.287, 7.346, 12.419], [3.176, 7.335, 9.354], [2.613, 5.385, 7.735], [3.945, 4.034, 11.948], [7.86, 4.992, 8.296], [8.038, 2.604, 7.477], [4.839, 5.242, 11.29], [3.978, 0.631, 5.895], [2.709, 4.539, 6.351], [9.199, 6.236, 10.168], [3.689, 7.949, 10.78], [3.137, 3.019, 6.648], [5.168, 0.045, 8.192], [8.206, 8.943, 8.519], [2.495, 8.471, 11.708], [0.126, 0.5, 6.278], [1.202, 4.577, 5.758], [2.591, 0.856, 8.064], [4.887, 4.339, 17.385], [9.595, 8.329, 7.94], [6.825, 8.054, 6.201], [4.557, 5.126, 9.688], [2.78, 1.459, 6.563], [4.068, 1.299, 10.305], [8.992, 4.563, 5.957], [6.768, 4.47, 13.43], [10.44, 6.802, 5.966], [9.99, 2.364, 12.249], [10.389, 5.257, 6.439], [1.153, 9.324, 11.351], [3.793, 6.082, 8.576], [10.465, 8.258, 11.367], [9.487, 3.633, 10.021], [6.599, 0.33, 12.257], [3.939, 5.173, 5.463], [8.042, 10.459, 7.954], [7.034, 8.044, 7.83], [0.086, 0.824, 7.89], [4.993, 6.322, 7.532], [9.786, 8.22, 6.325], [7.77, 4.099, 6.947], [8.223, 8.698, 10.102], [9.235, 4.966, 9.166], [5.075, 0.129, 9.824], [6.305, 4.276, 6.288], [5.329, 0.082, 6.569], [8.75, 2.069, 13.233], [7.97, 1.132, 6.842], [10.423, 5.112, 8.074], [4.368, 6.759, 11.655], [5.484, 4.5, 14.442], [9.966, 3.532, 19.785], [5.642, 7.096, 23.506], [5.029, 6.722, 17.672], [4.546, 1.677, 17.939], [9.786, 7.171, 19.989], [4.478, 0.173, 20.004], [7.27, 5.254, 17.424], [8.405, 1.845, 21.743], [1.685, 8.842, 23.132], [4.271, 0.093, 22.033], [1.395, 9.809, 17.718], [9.519, 3.595, 22.033], [5.848, 5.799, 15.978], [5.683, 5.34, 21.55], [2.358, 5.038, 18.521], [6.225, 9.416, 12.961], [7.075, 3.693, 19.566], [8.084, 7.091, 23.558], [2.832, 0.093, 23.556], [3.156, 5.343, 21.744], [9.661, 0.161, 19.754], [0.392, 7.095, 23.504], [4.496, 3.586, 19.899], [5.642, 3.592, 23.508], [0.435, 8.841, 21.547], [2.833, 3.592, 23.56], [1.684, 5.342, 23.132], [8.084, 0.092, 23.556], [6.937, 8.842, 23.133], [9.598, 8.531, 17.927], [1.685, 1.84, 23.132], [2.077, 7.41, 16.639], [0.433, 5.343, 21.546], [6.943, 7.49, 15.216], [7.931, 10.25, 17.517], [7.01, 6.825, 19.67], [3.156, 1.844, 21.744], [8.407, 8.842, 21.743], [8.404, 5.344, 21.742], [0.33, 8.597, 16.265], [6.721, 10.323, 16.001], [4.402, 6.965, 19.956], [10.064, 2.296, 17.384], [8.084, 3.594, 23.56], [5.683, 1.835, 21.55], [5.704, 5.298, 19.192], [0.432, 1.834, 21.548], [3.149, 0.261, 18.493], [6.8, 10.381, 19.262], [6.936, 1.841, 23.134], [5.734, 8.54, 19.26], [0.496, 9.011, 19.438], [0.652, 5.588, 19.428], [0.453, 1.713, 19.394], [8.468, 3.7, 18.149], [4.27, 3.594, 22.036], [5.959, 1.776, 19.337], [2.833, 7.092, 23.558], [5.684, 8.84, 21.55], [1.706, 7.366, 19.311], [9.521, 0.094, 22.031], [6.936, 5.342, 23.134], [3.156, 8.843, 21.743], [0.392, 3.595, 23.502], [4.271, 7.095, 22.033], [5.643, 0.094, 23.506], [0.392, 0.093, 23.504], [9.803, 7.371, 15.219], [5.777, 9.083, 14.816], [9.67, 5.513, 18.084], [9.521, 7.093, 22.031], [9.654, 10.457, 16.205], [7.551, 1.855, 17.906], [1.459, 9.061, 14.62], [4.036, 8.962, 18.106], [2.137, 2.213, 18.47], [3.22, 7.105, 18.203], [3.488, 3.496, 18.248], [3.818, 9.934, 14.857], [7.161, 8.393, 17.803], [4.162, 2.145, 11.911], [2.994, 8.203, 15.256], [8.417, 6.981, 14.178], [2.198, 4.185, 13.274], [2.17, 0.386, 14.026], [8.444, 7.024, 18.461], [7.558, 3.12, 13.055], [7.834, 5.263, 14.357], [1.744, 0.139, 19.992], [2.793, 2.082, 13.164], [1.258, 1.423, 15.458], [5.522, 1.399, 12.81]]}, "structure_after_r2SCAN": {"cell_angstrom": [10.5, 10.5, 29.0], "elements": "O O O O Si O O Si O O O Si O O Si O O Si O O O O O O O O O O Si O Si O Si O O Si O Si O O O O Si O Si O O Si O O Si Si Si O O Si O O O O O Si Si O Si Si O Si Si Si O O O O O O O O O O O Hf Hf O Hf Hf O O O O O O O O O O O O O Hf O Hf O Hf O O O Hf O O O O Hf O O O O O Hf O Hf O Hf Hf Hf Hf Hf Hf Hf Hf O O O Hf Hf O O Hf O O O Hf O Hf O O O O O Ga Ga O O Ga Ga Ga Sn Sn Ga O O O O O O", "tags": "101111010100111100110011010010011000100010010101010101110000000101001001112111112221212111222121222222121211122211112212112111112122122222221112111111111111111111111", "positions_angstrom": [[1.043, 1.976, 10.026], [8.316, 8.392, 5.619], [1.155, 4.178, 11.495], [0.944, 0.012, 12.347], [10.001, 1.424, 15.827], [4.355, 7.307, 14.964], [6.318, 6.711, 5.44], [0.198, 3.036, 10.912], [1.421, 1.264, 5.694], [6.453, 0.397, 10.566], [6.534, 1.057, 6.119], [5.37, 5.598, 6.132], [4.715, 9.07, 10.327], [6.228, 4.996, 11.829], [9.023, 7.601, 10.991], [9.142, 2.156, 14.677], [9.181, 1.003, 5.76], [1.27, 0.757, 8.991], [1.237, 9.864, 9.798], [8.065, 0.634, 12.709], [0.269, 9.429, 5.895], [5.67, 9.144, 5.927], [8.164, 7.339, 12.306], [3.146, 7.313, 9.373], [2.613, 5.385, 7.735], [3.86, 3.983, 11.909], [7.86, 4.992, 8.296], [8.038, 2.604, 7.477], [4.732, 5.204, 11.246], [3.978, 0.631, 5.895], [2.709, 4.539, 6.351], [9.208, 6.235, 10.158], [3.686, 7.939, 10.772], [3.137, 3.019, 6.648], [5.168, 0.045, 8.192], [8.206, 8.943, 8.519], [2.525, 8.565, 11.693], [0.126, 0.5, 6.278], [1.202, 4.577, 5.758], [2.591, 0.856, 8.064], [4.236, 4.429, 17.033], [9.595, 8.329, 7.94], [6.825, 8.054, 6.201], [4.513, 5.088, 9.662], [2.78, 1.459, 6.563], [3.947, 1.135, 10.361], [8.992, 4.563, 5.957], [6.654, 4.357, 13.262], [10.44, 6.802, 5.966], [10.028, 2.325, 12.218], [10.389, 5.257, 6.439], [1.116, 9.301, 11.31], [3.793, 6.082, 8.576], [10.478, 8.176, 11.402], [9.474, 3.629, 10.027], [6.54, 0.38, 12.194], [3.939, 5.173, 5.463], [8.042, 10.459, 7.954], [7.034, 8.044, 7.83], [0.086, 0.824, 7.89], [4.993, 6.322, 7.532], [9.786, 8.22, 6.325], [7.77, 4.099, 6.947], [8.25, 8.739, 10.106], [9.235, 4.966, 9.166], [5.039, 0.074, 9.802], [6.305, 4.276, 6.288], [5.329, 0.082, 6.569], [8.732, 2.049, 13.1], [7.97, 1.132, 6.842], [10.423, 5.112, 8.074], [4.274, 6.709, 11.677], [5.339, 4.333, 14.256], [9.533, 3.507, 19.563], [5.182, 7.048, 23.279], [4.278, 5.886, 17.335], [4.138, 1.726, 17.753], [9.322, 7.14, 19.763], [4.089, 0.041, 19.731], [6.726, 5.102, 17.255], [7.945, 1.796, 21.516], [1.225, 8.793, 22.905], [3.811, 0.044, 21.806], [1.097, 9.625, 17.535], [9.058, 3.546, 21.806], [5.726, 5.806, 15.553], [5.223, 5.291, 21.323], [1.807, 4.876, 18.376], [6.084, 9.463, 12.862], [6.681, 3.609, 19.405], [7.624, 7.042, 23.331], [2.372, 0.044, 23.33], [2.696, 5.294, 21.518], [9.247, 0.103, 19.462], [-0.069, 7.046, 23.277], [4.076, 3.59, 19.662], [5.182, 3.544, 23.281], [-0.026, 8.792, 21.32], [2.372, 3.544, 23.333], [1.224, 5.294, 22.905], [7.623, 0.043, 23.329], [6.477, 8.793, 22.906], [9.196, 8.492, 17.682], [1.225, 1.792, 22.905], [1.771, 7.283, 16.475], [-0.027, 5.294, 21.319], [6.8, 7.511, 15.027], [7.658, 10.196, 17.391], [6.577, 6.806, 19.481], [2.695, 1.795, 21.517], [7.947, 8.793, 21.516], [7.944, 5.295, 21.515], [0.034, 8.534, 16.03], [6.523, 10.335, 15.843], [4.004, 6.898, 19.635], [9.716, 2.232, 17.253], [7.623, 3.545, 23.333], [5.223, 1.786, 21.323], [5.391, 5.239, 19.122], [-0.028, 1.785, 21.321], [2.741, 0.169, 18.246], [6.47, 10.372, 19.117], [6.475, 1.792, 22.907], [5.34, 8.637, 19.166], [0.088, 8.935, 19.227], [0.126, 5.496, 19.221], [0.033, 1.657, 19.214], [8.057, 3.619, 17.939], [3.81, 3.545, 21.809], [5.579, 1.726, 19.132], [2.372, 7.044, 23.331], [5.223, 8.792, 21.323], [1.247, 7.255, 19.174], [9.061, 0.045, 21.804], [6.475, 5.294, 22.907], [2.695, 8.794, 21.516], [-0.068, 3.546, 23.275], [3.81, 7.046, 21.806], [5.182, 0.045, 23.279], [-0.069, 0.044, 23.277], [9.66, 7.147, 15.073], [5.582, 9.116, 14.673], [9.149, 5.478, 17.858], [9.061, 7.045, 21.804], [9.393, 10.416, 16.051], [7.161, 1.801, 17.722], [1.28, 9.032, 14.531], [3.737, 8.77, 17.858], [1.724, 2.058, 18.265], [2.732, 6.998, 18.088], [2.962, 3.415, 18.142], [3.628, 9.899, 14.841], [6.691, 8.356, 17.636], [4.08, 2.093, 11.882], [2.801, 8.184, 15.246], [8.27, 6.926, 14.009], [2.143, 4.146, 13.245], [2.007, 0.365, 13.954], [8.021, 7.036, 18.253], [7.611, 3.162, 12.86], [7.522, 5.257, 14.326], [1.344, 0.059, 19.759], [2.729, 2.039, 13.166], [1.063, 1.331, 15.43], [5.528, 1.501, 12.779]]}, "run_times": ["melt and quench of 2 cells with the learned potential PET-MAD, 64 runs (165 atoms): 4,170 to 7,216 s each on 4 vCPUs (AMD EPYC).", "r²SCAN relaxation, 128 runs (165 atoms): 129 to 1,462 s each on 16 vCPUs (AMD EPYC, Intel Xeon).", "HSE06 single point, 4 runs (165 atoms): 573 to 1,313 s each on 16 vCPUs (AMD EPYC, Intel Xeon)."]}